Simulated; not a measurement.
{"formula": "Sr3Fe2OsO9", "space_group": "P-3m1", "property": "relaxed structure and formation energy", "method": {"name": "r²SCAN+U (U = 2.5 eV on Fe)", "program": "dft", "known_error": "On oxides and halides with a U in our tests, it missed measured formation enthalpies by 0.03 eV per atom and volumes by 1% on average. Its competing phases and elements may have used any of our builds. Put on one zero, their energies agreed within 0.13 meV per atom in nine of ten, but about one magnetic run in fifty ended in another state."}, "notes": ["A learned potential took the relaxation's first steps, and DFT finished it. No distortion of lower symmetry was looked for, except any that an order of spins or orbitals brings, so the crystal may be unstable against one.", "The values with spin–orbit coupling rest on a further run, with no atom moved and the spins started along c. All the others leave it out.", "The hull is built from a list of measured and predicted phases of these elements, in the same method. Most of those were relaxed by a learned potential and then loosely by DFT, which in a few left the potential's cell as it was.", "The energies of the metals with a U, and of O₂, F₂ and Cl₂, each have a shift that is fitted to measured formation enthalpies.", "The states at the Fermi level are averaged over about 0.1 eV.", "A label such as Sr1 counts that element's sites, in the structure's order.", "The formation energy is relative to fcc Sr (ferromagnetic in r²SCAN, unlike the real metal; the moments lower that metal by about 8 meV per Sr atom), Fe's fitted energy, hcp Os and O₂'s fitted energy.", "Our list of phases has no other structure of this formula, so none was compared.", "The magnetic orders were compared without spin–orbit coupling, which is strong on Os, and can change which is lowest.", "r²SCAN+U can choose the wrong magnetic order, or give one to a crystal that really has none."], "caution": "Some of these results are doubtful; see the notes after them.", "structure": {"cell": {"a": 5.562, "c": 6.844}, "sites": [["Sr", "1a", 0, 0, 0], ["Sr", "2d", "1/3", "2/3", 0.3201], ["Fe", "2d", "1/3", "2/3", 0.8459], ["Os", "1b", 0, 0, 0.5], ["O", "3e", 0.5, 0, 0], ["O", "6i", 0.1627, 0.8373, 0.6599]], "relaxed_in": "r²SCAN+U (U = 2.5 eV on Fe)", "before_relaxation": {"source": "a calculated one from the Alexandria database", "space_group": "P-3m1", "cell": {"a": 5.632, "c": 6.916}, "sites": [["Sr", "1a", 0, 0, 0], ["Sr", "2d", "1/3", "2/3", 0.3174], ["Fe", "2d", "1/3", "2/3", 0.8443], ["Os", "1b", 0, 0, 0.5], ["O", "3e", 0.5, 0, 0], ["O", "6i", 0.1633, 0.8367, 0.6602]]}}, "values": {"formation_energy_eV_per_atom": -2.307, "energy_above_hull_meV_per_atom": 0, "band_gap_eV": 0.0, "states_at_fermi_level_per_eV_per_atom": 0.3, "unenhanced_sommerfeld_coefficient_mJ_per_K2_per_mol_of_atoms": 0.72, "density_g_per_cm3": 6.42, "volume_Å3_per_atom": 12.22, "magnetic_order": "antiferromagnetic", "kind_of_order_is_decided_in_this_method": true, "net_moment_μB_per_formula_unit": 0.0, "formation_energy_with_spin_orbit_eV_per_atom": -2.31, "band_gap_with_spin_orbit_eV": 0.0, "states_at_fermi_level_with_spin_orbit_per_eV_per_atom": 0.26, "dimensions_of_bonding": 3, "is_polar": false, "nearest_neighbours_Å": {"Os–O": 1.91, "Fe–O": 1.92, "Sr–O": 2.72}, "neighbours": {"Sr1": "12 O (6 at 2.78 and 6 at 2.81 Å) [SrO₁₂ cuboctahedron]", "Sr2": "12 O (3 at 2.72, 6 at 2.78 and 3 at 2.85 Å) [SrO₁₂ cuboctahedron]", "Fe": "6 O (3 at 1.92 and 3 at 2.08 Å) [FeO₆ octahedron, angles 86 to 93°]", "Os": "6 O at 1.91 Å [OsO₆ octahedron]", "O1": "2 Fe at 1.92 Å (180° apart) and 4 Sr (2 at 2.72 and 2 at 2.78 Å)", "O2": "1 Os at 1.91 Å, 1 Fe at 2.08 Å (Os–O–Fe 177°) and 4 Sr (2 at 2.78, 1 at 2.81 and 1 at 2.85 Å)"}, "shortest_distances_of_other_pairs_Å": {"Sr–Fe": 3.25, "Sr–Os": 3.42, "Fe–Fe": 3.84, "Sr–Sr": 3.89, "Fe–Os": 3.99}, "lowest_mixture_of_other_formulas": [{"formula": "Sr2FeOsO6", "space_group": "I4/m", "share_of_atoms": 0.37, "formation_energy_eV_per_atom": -2.304, "structure_is_from": "our own calculations"}, {"formula": "Sr11Os4O24", "space_group": "I4_1/a", "share_of_atoms": 0.289, "formation_energy_eV_per_atom": -2.491, "structure_is_from": "the Materials Project"}, {"formula": "Sr4Fe4O11", "space_group": "Cmmm", "share_of_atoms": 0.211, "formation_energy_eV_per_atom": -2.33, "structure_is_from": "the Materials Project"}, {"formula": "Fe2O3", "space_group": "R-3c", "share_of_atoms": 0.13, "formation_energy_eV_per_atom": -1.703, "structure_is_from": "the Materials Project"}], "energy_above_that_mixture_meV_per_atom": -21}, "notes_on_the_results": {"notes": ["Through its 12 O, Sr1 shares faces with 6 Sr, 6 Fe and 2 Os, and corners with 12 Sr. Through its 12 O, Sr2 shares faces with 6 Sr, 5 Fe and 3 Os, and corners with 12 Sr. Through its 6 O, Fe shares faces with 8 Sr, and corners with 3 Fe (Fe–O–Fe 180°) and 3 Os. Through its 6 O, Os shares faces with 8 Sr, and corners with 6 Fe.", "The Os ions lie on a symmetry axis and, by a rough count from the net moment, may have their d level partly filled. Uniform strains that split it led to no clearly lower state, but no run started from a Jahn–Teller distortion that alternates from ion to ion. So r²SCAN+U could have missed a gap that needs such a distortion, or an order of the orbitals or charges.", "Occupations of the d shells' natural orbitals, out of 1 for each spin, with U = 2.5 eV on Fe: Fe, majority 1.00 × 3, 0.98 × 2 and minority 0.26 × 2, 0.12 × 3.", "The electrons with a U may settle in several states, and this is the lowest that a search found in this cell.", "Its Fermi level lies about 0.6 eV above a gap of about 0.4 eV, with 4 electrons between them for every 30 atoms, and about 0.2 eV below a gap of about 0.6 eV, with 2 holes between them for every 30 atoms.", "The crystal comes out as a metal with its U, which suits insulators: a U favours moments, and an order of charges or orbitals that would open a gap can be missed."]}, "run_times": {"relaxation_and_ground_state": ["The learned potential PET-OMat, first guess at the structure, which DFT may not use (15 atoms): 13 s on 4 vCPUs (AMD EPYC).", "r²SCAN+U single point, 10 runs: from 14 s (15 atoms, 4×4×4 k-mesh, spin-polarised) to 40 s (30 atoms, 36 k-points, spin-polarised, light settings) on 4 vCPUs (Intel Xeon), summing to 4.3 min.", "r²SCAN+U single point, 17 runs (spin-polarised): from 10 s (15 atoms, 135 k-points, light settings) to 36 s (30 atoms, 243 k-points) on 16 vCPUs (Intel Xeon), summing to 6.3 min.", "r²SCAN+U search for the lowest filling of the orbitals, 2 runs (spin-polarised, light settings): 17 s (30 atoms, 9 k-points) and 71 s (15 atoms, 18 k-points) on 4 vCPUs (Intel Xeon).", "r²SCAN+U relaxation, 3 runs (spin-polarised, 6 steps): from 26 s (15 atoms, 288 k-points) to 35 s (30 atoms, 144 k-points) on 16 vCPUs (Intel Xeon), summing to 90 s.", "r²SCAN+U single point with band energies (30 atoms, 243 k-points, bands at 69 k-points, spin-polarised): 64 s on 16 vCPUs (Intel Xeon).", "r²SCAN+U single point with density of states (30 atoms, 81 k-points, 648-point k-mesh for the density of states, spin-polarised): 87 s on 16 vCPUs (Intel Xeon).", "r²SCAN+U+SOC single point with density of states (30 atoms, 81 k-points, 648-point k-mesh for the density of states): 58 s on 16 vCPUs (AMD EPYC).", "Together these used 3.4 vCPU-hours."]}}